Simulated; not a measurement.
{"formula": "Cu2MnSiS4", "space_group": "Pmn2_1", "property": "lattice thermal conductivity", "of": {"temperature_K": 600}, "method": {"name": "the phonons' Boltzmann equation with three-phonon, four-phonon and isotope scattering but none by spins, and wave-like tunnelling between branches, on forces from r²SCAN", "program": "The DFT code, phono3py 4.13 and FourPhonon 1.3, with our own scripts for the force constants", "known_error": "In our test of r²SCAN near 300 K on 7 crystals with such strongly damped phonons, it was typically a factor of 1.4 from the measured value, and mostly too low. None of those was a metal or a magnet, or held hydrogen."}, "notes": ["The crystal is taken as perfectly ordered, and any mixing of its elements on one kind of site, as in a solid solution, would usually lower the conductivity, and greatly if their masses differ widely.", "The conductivity is a mean over directions, for the perfect lattice as it is at 0 K, whether or not that survives to this temperature.", "The force constants were fitted to the forces in 46 randomly displaced supercells, with Born charges found by perturbation theory with PBEsol+U, on the crystal as relaxed in that, with a U of 3.9 eV on Mn.", "The strongest bonds set the cubic forces' share, which says little of a loosely held atom.", "The carriers' medians are weighted by the heat that each mode carries, and that of the free path needn't be the product of the other two. These medians follow whichever modes still carry the heat, so more scattering can raise them.", "Branches are counted from the lowest at each wavevector.", "The phonons' mesh has 441 wavevectors, and a listed mode's share of the heat is that of all its equivalent wavevectors together. The modes nearest Γ also stand for the longer waves that the mesh misses, so their shares, and those of the lowest frequencies, depend on the mesh. The four-phonon rates are sampled at random, so the lifetime and share of a mode that is scattered mostly that way can be far off.", "Tunnelling between branches is in the conductivity, and is left out of the shares of the heat and of the medians.", "The grains' walls are taken to scatter every phonon. The values by axis within one grain have the bulk crystal's tunnelling.", "An element's sites are numbered in the order in which the structure lists them.", "The heat capacity and the diffusivity too are the vibrations' alone.", "Wavevectors q are in the reciprocal axes of the conventional cell.", "The remaining notes are on the crystal's structure and ground state.", "r²SCAN can choose the wrong magnetic order, or give one to a crystal that really has none."], "caution": "Some of these results are doubtful; see the notes after them.", "values": {"conductivity_W_per_m_K": 2.1, "conductivity_by_axis_W_per_m_K": {"a": 2.1, "b": 1.9, "c": 2.3}, "isotopically_pure_conductivity_W_per_m_K": 2.1, "conductivity_in_100_nm_grains_W_per_m_K": 1.4, "conductivity_by_axis_within_one_100_nm_grain_W_per_m_K": {"a": 1.4, "b": 1.2, "c": 1.5}, "frequency_below_which_heat_is_carried_in_100_nm_grains_cm-1": {"50%": 45, "90%": 78}, "percent_of_heat_by_the_lowest_three_branches_in_100_nm_grains": 86, "lattice_thermal_diffusivity_mm2_per_s": 0.97, "isochoric_heat_capacity_MJ_per_m3_K": 2.17, "heat_carriers": {"median_free_path_nm": 53, "median_speed_km_per_s": 2.5, "median_lifetime_ps": 14, "percent_of_heat_capacity_that_carries_half_the_heat": 0.29}, "frequency_below_which_heat_is_carried_cm-1": {"50%": 38, "90%": 63}, "percent_of_heat_by_frequency_cm-1": {"0 to 20": 18, "20 to 30": 15, "30 to 40": 22, "40 to 50": 17, "50 to 60": 14, "60 to 70": 6, "70 to 80": 2, "80 to 90": 1, "over 90": 5}, "percent_of_heat_by_branch": {"1": 34, "2": 36, "3": 22, "4": 1, "5": 1, "6": 1, "7 to 48": 6}, "modes_that_carry_the_most_heat": [{"branch": 1, "at": "q = (1/7, 0, 0)", "equivalent_wavevectors": 2, "frequency_cm-1": 17, "speed_km_per_s": 2.6, "lifetime_ps": 96, "percent_of_heat": 4.0}, {"branch": 3, "at": "q = (0, 0, 1/9)", "equivalent_wavevectors": 2, "frequency_cm-1": 38, "speed_km_per_s": 6.0, "lifetime_ps": 20, "percent_of_heat": 4.0}, {"branch": 3, "at": "q = (1/7, 0, 0)", "equivalent_wavevectors": 2, "frequency_cm-1": 35, "speed_km_per_s": 5.3, "lifetime_ps": 21, "percent_of_heat": 3.5}, {"branch": 3, "at": "q = (1/7, 0, 1/9)", "equivalent_wavevectors": 4, "frequency_cm-1": 48, "speed_km_per_s": 5.0, "lifetime_ps": 14, "percent_of_heat": 3.5}, {"branch": 2, "at": "q = (0, 0, 1/9)", "equivalent_wavevectors": 2, "frequency_cm-1": 16, "speed_km_per_s": 2.5, "lifetime_ps": 96, "percent_of_heat": 3.4}, {"branch": 2, "at": "q = (0, 1/7, 0)", "equivalent_wavevectors": 2, "frequency_cm-1": 20, "speed_km_per_s": 2.6, "lifetime_ps": 69, "percent_of_heat": 3.4}, {"branch": 1, "at": "q = (1/7, 0, 1/9)", "equivalent_wavevectors": 4, "frequency_cm-1": 23, "speed_km_per_s": 2.6, "lifetime_ps": 45, "percent_of_heat": 3.0}, {"branch": 2, "at": "q = (1/7, 1/7, 1/9)", "equivalent_wavevectors": 8, "frequency_cm-1": 34, "speed_km_per_s": 2.8, "lifetime_ps": 19, "percent_of_heat": 3.0}], "heat_capacity_weighted_anharmonic_linewidth_percent_of_frequency": 6.0, "cubic_forces_at_classical_thermal_displacements_percent_of_harmonic": 29, "four_phonon_percent_of_heat_carrying_phonons_scattering": 22, "tunnelling_percent_of_conductivity": 11}, "structure": {"cell": {"a": 7.49, "b": 6.38, "c": 6.16}, "sites": [["Cu", "4b", 0.2485, 0.1764, 0], ["Mn", "2a", 0, 0.3441, 0.4913], ["Si", "2a", 0, 0.6762, 0.9909], ["S", "2a", 0, 0.3569, 0.8838], ["S", "2a", 0, 0.6904, 0.3388], ["S", "4b", 0.2312, 0.8364, 0.8696]], "relaxed_in": "r²SCAN", "starting_structure": "a calculated one from the Materials Project"}, "ground_state": {"method": "r²SCAN", "program": "dft", "energy_above_hull_meV_per_atom": 0, "magnetic_order": "antiferromagnetic"}, "notes_on_the_results": {"notes": ["The forces are those of the antiferromagnetic state that was calculated, at 0 K. Its spins then have less symmetry than the crystal, so the fit averages the force constants over their domains, and misses the harmonic forces by 0.4%. Heat that the spins carry is left out, and so is their scattering of phonons. That scattering would lower the lattice's part, above all where the spins are disordered. In our test at 300 K, MnF₂, MnO and MnTe, and NiO and Fe₂O₃ with a U, came out at 0.7 to 1.4 times their measured conductivities, but Cr₂O₃ at 3.4 times.", "The conductivity would be 27% higher without four-phonon scattering, and unchanged in the relaxation-time approximation.", "Our own correction for the longest sound waves, which phono3py's mesh samples poorly, gives 19% of the conductivity.", "Tunnelling isn't calculated again for the mean values without four-phonon scattering, with one isotope of each element and in grains, but is held at 0.24 W/(m K).", "By the fitted force constants, the lowest optical mode at Γ is 61 cm⁻¹, moving the atoms mostly along a, with 78% of its kinetic energy on Cu and 22% on S (11% on S1); and the lowest mode of the waves that double the cell, at q = (1/2, 0, 0), is 54 cm⁻¹, with 53% of its kinetic energy on Cu, 30% on S (17% on S3) and 12% on Mn.", "At 600 K its phonons are strongly damped. Heat then also shifts their frequencies, which is left out, and can change the value by a third or more.", "A separate calculation of its harmonic spectrum, by frozen waves, found no imaginary mode at its own wavevectors.", "The remaining notes are on the crystal's structure and ground state.", "Without a U, the gap in r²SCAN of a compound with moments on an open d shell can be several times too narrow."]}, "run_times": {"this_property": ["Drawing of randomly displaced supercells: 3 s on 4 vCPUs (Intel Xeon).", "r²SCAN single point, 50 runs (spin-polarised): from 36 s (96 atoms, 4 k-points) to 4.1 min (160 atoms, 6 k-points) on 16 vCPUs (AMD EPYC), summing to 69 min.", "PBEsol+U single point (32 atoms, 16 k-points, spin-polarised): 30 s on 4 vCPUs (AMD EPYC).", "PBEsol+U single point (32 atoms, 72 k-points, spin-polarised): 38 s on 16 vCPUs (AMD EPYC).", "PBEsol+U relaxation (32 atoms, 16 k-points, spin-polarised, 5 steps): 29 s on 16 vCPUs (AMD EPYC).", "PBEsol+U single point with band energies, 2 runs (32 atoms, 72 k-points, spin-polarised): 35 s (bands at 5 k-points) and 1.8 min (bands at 75 k-points) on 16 vCPUs (AMD EPYC).", "PBEsol+U DFPT permittivity and Born charges with their ground state (32 atoms, 32 k-points, 256-point k-mesh for the field's response in a reduced basis, spin-polarised): 13 min on 32 vCPUs (AMD EPYC).", "phono3py and FourPhonon, phonon Boltzmann transport with three-phonon scattering and randomly sampled four-phonon processes, after a fit of force constants to given forces (16 atoms, 441 three-phonon q-points): 3.5 min on 16 vCPUs (AMD EPYC).", "Together these used 28 vCPU-hours."]}}